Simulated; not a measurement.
{"formula": "LaNiIr2Al4", "space_group": "R-3m", "property": "plasma frequency and Fermi velocity", "method": {"name": "r²SCAN", "program": "The DFT code and BoltzTraP2 26.3.1", "known_error": "In our tests on 28 metals, its plasma frequencies missed the measured ones by 13% in the median and were mostly too high, most of all in the magnets Fe and FeSn, at 1.7 and 2.6 times the measured."}, "notes": ["BoltzTraP2 interpolated the bands from 198 irreducible k-points. The sums over the Fermi surface are at 300 K, without spin–orbit coupling. The plasma frequency is Drude's, unscreened. All electrons are taken to have one mean free path λ, which isn't calculated. Correlations that make electrons heavier are left out."], "values": {"plasma_frequency_eV": 4.13, "rms_fermi_velocity_1e5_m_per_s": 5.35, "resistivity_times_mean_free_path_1e-16_ohm_m2": 17.8, "lowest_plasma_frequency_eV": 2.48, "highest_plasma_frequency_eV": 4.75, "resistivity_times_mean_free_path_along_best_axis_1e-16_ohm_m2": 14.4, "resistivity_times_mean_free_path_along_worst_axis_1e-16_ohm_m2": 32.9}, "structure": {"cell": {"a": 4.183, "c": 27.035}, "sites": [["La", "3a", 0, 0, 0], ["Ni", "3b", 0, 0, 0.5], ["Ir", "6c", 0, 0, 0.2282], ["Al", "6c", 0, 0, 0.1341], ["Al", "6c", 0, 0, 0.4103]], "relaxed_in": "r²SCAN", "starting_structure": "a calculated one from the Alexandria database"}, "ground_state": {"method": "r²SCAN", "program": "dft", "energy_above_hull_meV_per_atom": 45, "magnetic_order": "none"}, "notes_on_the_results": {"notes": ["The plasma frequency is 4.75 eV in the ab plane and 2.48 along c, with a root mean square of 4.13. On their own k-mesh, these sums have 0.39 states per eV and atom at the Fermi level.", "The resistivity times λ is 14.4 × 10⁻¹⁶ Ω m² in the ab plane and 32.9 along c, with a harmonic mean of 17.8."]}, "run_times": {"this_property": ["r²SCAN single point with band energies (8 atoms, 392 k-points, bands at 72 k-points): 21 s on 4 vCPUs (Intel Xeon).", "r²SCAN single point with band energies, 2 runs (8 atoms, 392 k-points): 5 s (bands at 198 k-points) and 6 s (bands at 320 k-points) on 16 vCPUs (AMD EPYC).", "BoltzTraP2, band interpolation and Boltzmann transport, 2 runs (8 atoms): 6 s (5 bands, 72 irreducible k-points) and 7 s (6 bands, 198 irreducible k-points) on 4 vCPUs (AMD EPYC).", "Together these used 5.2 vCPU-minutes."]}}